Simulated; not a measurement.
{"formula": "ZrCoAl5", "space_group": "P4/mmm", "property": "Bader charges", "method": {"name": "r²SCAN, with Bader's analysis of the density", "program": "our DFT code", "known_error": "In our tests on over 100 crystals, our DFT code's and VASP's mean charges of an element differed by 0.01 e in the median, and by about 0.3 e at most, in perchlorates, where our DFT code's match a calculation with all the electrons."}, "notes": ["Sites are numbered by element in the order of the structure's list, and are given only where an element's atoms differ by 0.05 e or more.", "A Bader charge is not an oxidation state: in a salt it's usually smaller, and in an alloy it also counts how the atoms share the space.", "Our own script averages the atoms' charges, and gives any maximum of the density on a bond between two like atoms of a non-metal or metalloid to those atoms.", "Electrons between the atoms, as in an electride, count as an atom's unless the density has a maximum there."], "structure": {"cell": {"a": 4.091, "c": 6.668}, "sites": [["Zr", "1a", 0, 0, 0], ["Co", "1b", 0, 0, 0.5], ["Al", "1c", 0.5, 0.5, 0], ["Al", "4i", 0, 0.5, 0.3066]], "relaxed_in": "r²SCAN", "starting_structure": "a calculated one from the Open Quantum Materials Database"}, "values": {"mean_charges_e": {"Zr": 0.95, "Co": -4.11, "Al": 0.63}, "charges_of_unlike_sites_e": {"Al1": -0.51, "Al2": 0.92}, "mean_basin_volumes_Å3": {"Zr": 15.9, "Co": 30.1, "Al": 13.1}}, "ground_state": {"method": "r²SCAN", "program": "our DFT code", "energy_above_hull_meV_per_atom": 0, "magnetic_order": "none"}, "run_times": {"this_property": ["Our DFT code, r²SCAN single point with Bader charges (7 atoms, 720 k-points): 29 s on 4 vCPUs (AMD EPYC)."]}}